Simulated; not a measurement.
{"formula": "MnNbSe4", "space_group": "C2/m", "property": "relaxed structure and formation energy", "method": {"name": "r²SCAN+rVV10", "program": "dft", "known_error": "On layered crystals in our tests, it missed measured formation enthalpies by 0.08 eV per atom and volumes by 1.9% on average. Its competing phases and elements may have used any of our builds. Put on one zero, their energies agreed within 0.13 meV per atom in nine of ten, but about one magnetic run in fifty ended in another state."}, "notes": ["A learned potential took the relaxation's first steps, and DFT finished it. No distortion of lower symmetry was looked for, except any that an order of spins or orbitals brings, so the crystal may be unstable against one.", "The hull is built from a list of measured and predicted phases of these elements, in the same method. Most of those were relaxed by a learned potential and then loosely by DFT, which in a few left the potential's cell as it was.", "In our tests the cohesive energies of 22 transition metals missed by 0.4 eV per atom on average, and a compound carries its elements' errors in proportion.", "The states at the Fermi level are averaged over about 0.1 eV.", "A label such as Se1 counts that element's sites, in the structure's order.", "The formation energy is relative to antiferromagnetic δ-Mn (lower in r²SCAN+rVV10 than its usual form), bcc Nb and trigonal Se.", "Our list of phases has no other structure of this formula, so none was compared.", "Without a U, r²SCAN+rVV10 can turn an insulating sulfide or selenide with moments into a metal, as r²SCAN did GaV₄S₈ in our tests, though most such metals had no gap in HSE06 either.", "r²SCAN+rVV10 can give a metal moments that are too large, or that the real one lacks, and can choose the wrong order."], "structure": {"cell": {"a": 13.557, "b": 3.571, "c": 6.223, "beta": 117.63}, "sites": [["Mn", "2a", 0, 0, 0], ["Nb", "2d", 0, 0.5, 0.5], ["Se", "4i", 0.1276, 0, 0.4528], ["Se", "4i", 0.3751, 0, 0.0389]], "relaxed_in": "r²SCAN+rVV10", "before_relaxation": {"source": "a calculated one from the Alexandria database", "space_group": "C2/m", "cell": {"a": 14.739, "b": 3.497, "c": 5.996, "beta": 113.1}, "sites": [["Mn", "2a", 0, 0, 0], ["Nb", "2d", 0, 0.5, 0.5], ["Se", "4i", 0.1189, 0, 0.4339], ["Se", "4i", 0.3865, 0, 0.0425]]}}, "values": {"formation_energy_eV_per_atom": -0.791, "energy_above_hull_meV_per_atom": 56, "cohesive_energy_eV_per_atom": 4.3, "band_gap_eV": 0.0, "states_at_fermi_level_per_eV_per_atom": 0.32, "unenhanced_sommerfeld_coefficient_mJ_per_K2_per_mol_of_atoms": 0.76, "density_g_per_cm3": 5.77, "volume_Å3_per_atom": 22.24, "magnetic_order": "ferromagnetic", "kind_of_order_is_decided_in_this_method": true, "net_moment_μB_per_formula_unit": 3.93, "dimensions_of_bonding": 2, "is_polar": false, "nearest_neighbours_Å": {"Mn–Se": 2.53, "Nb–Se": 2.57}, "neighbours": {"Mn": "6 Se (2 at 2.53 and 4 at 2.55 Å) [MnSe₆ octahedron]", "Nb": "6 Se (2 at 2.57 and 4 at 2.60 Å) [NbSe₆ octahedron, angles 87 to 93°]", "Se1": "1 Mn at 2.53 Å and 2 Nb at 2.60 Å", "Se2": "2 Mn at 2.55 Å and 1 Nb at 2.57 Å"}, "shortest_distances_of_other_pairs_Å": {"Mn–Mn": 3.57, "Nb–Nb": 3.57, "Mn–Nb": 3.59}, "lowest_mixture_of_other_formulas": [{"formula": "MnSe2", "space_group": "P-3m1", "share_of_atoms": 0.5, "formation_energy_eV_per_atom": -0.685, "structure_is_by_analogy": true}, {"formula": "NbSe2", "space_group": "P6_3/mmc", "share_of_atoms": 0.5, "formation_energy_eV_per_atom": -1.009, "structure_is_from": "the Materials Project"}], "energy_above_that_mixture_meV_per_atom": 56}, "notes_on_the_results": {"notes": ["Through its 6 Se, Mn shares edges with 2 Mn and 4 Nb. Through its 6 Se, Nb shares edges with 4 Mn and 2 Nb.", "The strongest bonds, judged by their lengths, form layers, and the shortest contact between those is Se–Se at 3.57 Å.", "The MnSe₂ in the mixture lies 50 meV per atom below a measured form, which is in space group Pa-3 (COD 1010097)."]}, "run_times": {"relaxation_and_ground_state": ["The learned potential PET-OMat, first guess at the structure, which DFT may not use (6 atoms): 10 s on 4 vCPUs (AMD EPYC).", "r²SCAN+rVV10 single point (6 atoms, 64 k-points, spin-polarised): 13 s on 4 vCPUs (AMD EPYC).", "r²SCAN+rVV10 single point, 25 runs (spin-polarised, light settings): from 4 s (6 atoms, 384 k-points) to 37 s (24 atoms, 100 k-points) on 16 vCPUs (AMD EPYC), summing to 6.3 min.", "r²SCAN+rVV10 relaxation, 11 runs (spin-polarised): from 15 s (6 atoms, 288 k-points, 6 steps) to 1.7 min (24 atoms, 80 k-points, 8 steps) on 16 vCPUs (AMD EPYC), summing to 8.7 min.", "r²SCAN+rVV10 single point with band energies (6 atoms, 640 k-points, bands at 414 k-points, spin-polarised): 23 s on 16 vCPUs (AMD EPYC).", "Together these used 4.1 vCPU-hours."]}}